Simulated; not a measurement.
{"material": "TiZn₂ on AlGaN₂(0001)", "family": "contacts to nitride semiconductors", "design": {"semiconductor": "AlGaN2", "face": "(0001)", "contact": "TiZn2"}, "name": "TiZn₂ on AlGaN₂(0001)", "semiconductor": "AlGaN2", "semiconductor_face": "(0001)", "contact": "TiZn2", "contact_structure": "relaxed from COD 1527930", "contact_space_group": "P6_3/mmc", "spin": "none, so any magnetic order is left out", "terminating_element": null, "segregated_element": null, "method": "Periodic cells of alternating semiconductor and contact, each with two interfaces and its own orientation of the contact, which takes the strain. The learned potential PET-MAD chose each cell's endings and arrangement. Our DFT code then relaxed all but the semiconductor's middle in r²SCAN (PAW, 480 eV). A barrier joins r²SCAN's Fermi level to the bulk's HSE06 band edges through the electrostatic potential in that middle, with spin–orbit coupling in the valence edge. It is the named face's, and the interface energy is the mean of that face's and the opposite one's. The interface energy is against the bulk semiconductor and the strained contact, whose strain energy is the learned potential's, at the chemical potentials given, which are in the middle of any range that is left free, and against the pure element for any added atoms. That with no reservoir has each cell at the potentials that favour it least, of those that the two crystals allow with the difference between the two mixed elements held as given. A relaxation has settled once its forces are under 0.12 eV/Å and the next step promises under 0.03 eV, or once they are under 0.35 eV/Å and two steps have gained under 0.03 eV.", "check_against_measurements": {"summary": "This method failed its comparison with measurements on such contacts. Against published electron barriers of 13 contacts on GaN and AlN, it was 1.16 eV off (root mean square), though studies of n-type and p-type layers differ by more than that among themselves. Within one study, the difference between two contacts was 1.00 eV off, which is worse than the 0.42 eV of predicting none. AlGaN₂, BN, most compounds and interface energies are unchecked. That comparison came before the search was made to favour stoichiometric faces, and a rerun of most of its cases was still worse than predicting none. The calculated gaps of GaN and AlN are 3.15 and 5.61 eV, against a measured 3.43 (Liu et al., MRS Proceedings) and 6.02 (Physical Review B 82, 075208, 2010). So these values are this method's, and aren't known to be a real contact's.", "properties": {}}, "notes": ["across this face the ordered alloy is a stack of pure planes, and each face is tried with only three of its four endings, so which parent compound's layer the contact meets, and a surplus of up to a plane, needn't be a preference", "on this polar face the barrier is rough, as the potential's slope in the semiconductor's middle is followed in a straight line to the face", "every interface is clean and at 0 K; the search lets the outer 3 to 4 Å of each crystal mix, which for a reactive metal can take up most or all of the contact, as that may be only 11 Å thick", "the search is short and can miss the lowest arrangement, and the barriers have no image lowering or band bending", "the k-mesh is shifted to leave out the zone's centre, so states at a band's very edge aren't sampled; a negative barrier means that the Fermi level lies in the band, and its size is rough", "VASP supplied the band edges' small steps from the k-mesh to the true extrema, and the spin–orbit shift", "the two mixed elements' chemical potentials differ as the energies of formation of AlN and GaN do, or as nearly as the contact allows", "in choosing the cells, any more or less N than a stoichiometric face has was priced at whichever end of the semiconductor's range of chemical potentials favours it least", "AlGaN₂ is an ordered crystal, which stands for the alloy with equal parts", "the search could add or remove outer atoms, so the element that meets the contact needn't be the one that usually ends this face"], "caution": "Some of these results are doubtful; see the notes after them.", "electron_barrier_eV": 1.01, "hole_barrier_eV": 3.17, "hse06_band_gap_eV": 4.18, "interface_energy_J_per_m2": -0.57, "interface_energy_with_no_reservoir_J_per_m2": 0.25, "values_are": "means over the cells", "cells_without_a_result": 0, "barrier_standard_error_eV": 0.27, "barrier_standard_error_is": "from the 0.27 eV by which such a contact's cells usually scatter", "chemical_potentials_against_the_elements_eV": {"Al": -2.6, "Ga": -0.65, "N": -0.65, "Ti": -0.33, "Zn": -0.17}, "cells": [{"contact_face": "(0001)", "contact_strains_percent": [-4.1, -4.1], "area_angstrom2": 60.0, "formula": "Al28Ga34N70Ti27Zn48", "electron_barrier_eV": 1.01, "hole_barrier_eV": 3.17, "interface_energy_J_per_m2": -0.57, "rough_electron_barrier_at_the_opposite_face_eV": 1.17, "k_mesh": [4, 4, 1], "largest_force_eV_per_angstrom": 0.054, "relaxation_settled": true, "thickest_mixed_layer_angstrom": 0.5, "contact_atoms": 75, "contact_atoms_over_3.6_angstrom_from_the_semiconductors": 46, "structure_from_the_learned_potential": {"lattice_angstrom": [[-1.573, 8.172, 0.0], [-6.291, -5.448, 0.0], [-0.835, -4.409, 41.734]], "species": ["Ti", "Ti", "Ti", "Zn", "Zn", "Zn", "Zn", "Zn", "Zn", "Zn", "Zn", "Zn", "Zn", "Ti", "Ti", "N", "N", "N", "N", "N", "N", "N", "Ti", "Ga", "Ga", "Ga", "Ga", "Ga", "Ga", "N", "N", "N", "N", "N", "N", "N", "Al", "Al", "Al", "Al", "Al", "Al", "Al", "N", "N", "N", "N", "N", "N", "N", "Ga", "Ga", "Ga", "Ga", "Ga", "Ga", "Ga", "N", "N", "N", "N", "N", "N", "N", "Al", "Al", "Al", "Al", "Al", "Al", "Al", "N", "N", "N", "N", "N", "N", "N", "Ga", "Ga", "Ga", "Ga", "Ga", "Ga", "Ga", "N", "N", "N", "N", "N", "N", "N", "Al", "Al", "Al", "Al", "Al", "Al", "Al", "N", "N", "N", "N", "N", "N", "N", "Ga", "Ga", "Ga", "Ga", "Ga", "Ga", "Ga", "Al", "N", "N", "N", "N", "N", "N", "N", "Al", "Al", "Al", "Al", "Al", "Al", "N", "N", "N", "N", "Ga", "N", "N", "Ga", "Ga", "Ga", "Ga", "N", "Ga", "Ga", "N", "Ti", "N", "N", "N", "N", "N", "N", "Zn", "Ti", "Ti", "Ti", "Ti", "Ti", "Zn", "Zn", "Zn", "Zn", "Zn", "Zn", "Zn", "Zn", "Zn", "Zn", "Ti", "Ti", "Ti", "Zn", "Zn", "Zn", "Ti", "Ti", "Ti", "Zn", "Zn", "Zn", "Zn", "Zn", "Zn", "Zn", "Zn", "Zn", "Ti", "Ti", "Ti", "Zn", "Zn", "Zn", "Ti", "Ti", "Ti", "Zn", "Zn", "Zn", "Zn", "Zn", "Zn", "Zn", "Zn", "Zn", "Ti", "Ti", "Ti", "Zn", "Zn", "Zn"], "cartesian_positions_angstrom": [[-4.652, 2.704, -15.106], [-1.509, -0.921, -15.02], [-6.228, -1.831, -15.015], [-3.856, 4.986, -13.677], [-7.027, 2.261, -13.672], [-5.427, 0.415, -13.646], [-4.676, -3.642, -13.629], [-3.069, 0.872, -13.64], [-2.275, 3.184, -13.618], [-1.518, 5.431, -13.63], [-0.71, 1.351, -13.608], [-3.871, -1.371, -13.606], [-4.661, 2.704, -12.523], [-1.488, -0.949, -11.923], [-6.23, -1.791, -11.744], [-1.474, 2.807, -10.612], [-6.263, -0.131, -10.6], [-4.84, -2.682, -10.591], [-1.686, 8.058, -10.541], [-3.178, 5.609, -10.534], [-4.719, 2.725, -10.525], [-3.003, -0.034, -10.502], [-3.066, 1.836, -10.04], [-4.76, 4.607, -10.001], [-6.32, 1.745, -10.001], [-1.662, 4.624, -9.849], [-6.296, -3.761, -9.848], [-4.618, -0.87, -9.817], [-1.569, -0.914, -9.501], [-3.127, 1.817, -8.009], [-4.726, 4.556, -7.985], [-6.301, 1.798, -7.985], [-1.593, 4.549, -7.913], [-6.285, -3.657, -7.913], [-4.702, -0.895, -7.893], [-1.572, -0.908, -7.673], [-4.731, 2.731, -7.401], [-1.564, 2.724, -7.335], [-4.709, -2.727, -7.33], [-6.298, 0.009, -7.329], [-7.813, 2.721, -7.253], [-3.172, 5.404, -7.255], [-3.169, 0.036, -7.25], [-4.719, -2.722, -5.451], [-6.295, 0.0, -5.451], [-3.158, 0.021, -5.399], [-4.718, 2.724, -5.495], [0.02, 0.003, -5.399], [-1.573, 2.723, -5.458], [-3.156, 5.429, -5.4], [-6.29, -3.624, -4.747], [-1.569, 4.536, -4.747], [-4.727, -0.909, -4.747], [-6.272, 1.812, -4.749], [-1.573, -0.907, -4.747], [-3.151, 1.838, -4.75], [-4.733, 4.527, -4.749], [-6.291, -3.632, -2.798], [-1.573, 4.54, -2.798], [-4.718, -0.908, -2.798], [-6.291, 1.816, -2.798], [-1.573, -0.908, -2.798], [-3.145, 1.816, -2.798], [-4.718, 4.54, -2.798], [-4.718, -2.724, -2.226], [-6.291, 0.0, -2.226], [-3.145, 0.0, -2.226], [-4.718, 2.724, -2.226], [0.0, 0.0, -2.226], [-1.573, 2.724, -2.226], [-3.145, 5.448, -2.226], [-4.718, -2.724, -0.334], [-6.291, 0.0, -0.334], [-3.145, 0.0, -0.334], [-4.718, 2.724, -0.334], [0.0, 0.0, -0.334], [-1.573, 2.724, -0.334], [-3.145, 5.448, -0.334], [-6.291, -3.632, 0.334], [-1.573, 4.54, 0.334], [-4.718, -0.908, 0.334], [-6.291, 1.816, 0.334], [-1.573, -0.908, 0.334], [-3.145, 1.816, 0.334], [-4.718, 4.54, 0.334], [-6.291, -3.632, 2.3], [-1.573, 4.54, 2.3], [-4.718, -0.908, 2.3], [-6.291, 1.816, 2.3], [-1.573, -0.908, 2.3], [-3.145, 1.816, 2.3], [-4.718, 4.54, 2.3], [-4.718, -2.724, 2.872], [-6.291, 0.0, 2.872], [-3.145, 0.0, 2.872], [-4.718, 2.724, 2.872], [0.0, 0.0, 2.872], [-1.573, 2.724, 2.872], [-3.145, 5.448, 2.872], [-4.719, -2.723, 4.776], [-6.294, 0.001, 4.774], [-3.146, 0.001, 4.773], [-4.719, 2.725, 4.777], [-0.0, 0.001, 4.776], [-1.573, 2.727, 4.776], [-3.145, 5.447, 4.774], [-6.293, -3.63, 5.418], [-1.573, 4.541, 5.425], [-4.72, -0.905, 5.414], [-6.291, 1.816, 5.418], [-1.574, -0.908, 5.416], [-3.143, 1.818, 5.417], [-4.717, 4.542, 5.419], [-1.575, 2.727, 7.954], [-1.576, -0.912, 7.398], [-4.72, -0.904, 7.393], [-6.292, 1.81, 7.407], [-4.712, 4.542, 7.407], [-6.292, -3.629, 7.407], [-3.139, 1.815, 7.401], [-1.571, 4.54, 7.414], [-1.579, 8.169, 7.933], [-4.715, -2.715, 7.93], [-4.714, 2.721, 7.931], [-3.147, -0.002, 7.936], [-6.288, -0.007, 7.954], [-3.139, 5.453, 7.955], [-1.581, 8.168, 9.844], [-4.717, -2.707, 9.839], [-3.153, -0.006, 9.846], [-4.711, 2.715, 9.844], [-1.58, 4.547, 10.524], [-3.138, 5.462, 9.886], [-6.287, -0.017, 9.888], [-6.271, -3.636, 10.442], [-3.153, 1.789, 10.486], [-4.725, 4.539, 10.443], [-6.296, 1.819, 10.44], [-1.58, 2.727, 9.891], [-1.59, -0.884, 10.515], [-4.696, -0.909, 10.518], [-4.803, 4.494, 12.396], [-1.537, 2.642, 13.119], [-6.289, 1.821, 12.424], [-3.156, 1.746, 12.481], [-6.221, -3.665, 12.429], [-1.63, -0.762, 12.484], [-4.638, -0.919, 12.528], [-1.536, 4.519, 12.57], [-3.292, 5.536, 13.174], [-4.698, 2.722, 13.131], [-6.224, 0.018, 13.176], [-4.678, -2.746, 13.249], [-0.027, -0.023, 13.204], [-3.121, 0.007, 13.565], [-1.824, 4.651, 14.908], [-6.474, -2.648, 15.56], [-4.933, 1.856, 15.629], [-3.39, 6.497, 15.738], [-2.651, 2.398, 15.698], [-7.336, 1.51, 15.679], [-4.278, 4.178, 15.581], [-1.106, 0.565, 15.597], [-5.761, -0.377, 15.831], [-4.162, -2.064, 15.769], [-6.545, 3.756, 17.093], [-1.839, 4.659, 17.465], [-3.377, 0.12, 17.255], [-1.269, 1.933, 17.73], [-4.444, 5.528, 17.781], [-6.018, 1.072, 17.782], [-2.342, 7.39, 18.286], [-3.925, 2.831, 18.282], [-5.485, -1.706, 18.299], [-6.278, 2.424, 19.836], [-1.562, 3.318, 19.851], [-3.139, -1.212, 19.832], [-5.519, 4.639, 19.834], [-7.083, 0.102, 19.862], [-2.363, 1.004, 19.818], [-6.245, -3.983, 19.808], [-3.106, 5.102, 19.87], [-4.669, 0.566, 19.832], [-2.345, 7.387, 21.359], [-3.916, 2.837, 21.359], [-5.488, -1.701, 21.358], [-1.294, 1.931, 21.892], [-4.443, 5.57, 21.903], [-6.011, 1.023, 21.9], [-6.536, 3.747, 22.436], [-1.82, 4.655, 22.452], [-3.393, 0.115, 22.443], [-7.354, 1.492, 23.962], [-2.638, 2.394, 23.961], [-4.207, -2.145, 23.966], [-3.365, 6.494, 23.971], [-4.942, 1.956, 23.962], [-6.513, -2.587, 23.961], [-1.028, 0.539, 23.957], [-4.17, 4.172, 23.968], [-5.744, -0.368, 23.967], [-6.536, 3.749, 25.482], [-1.816, 4.654, 25.481], [-3.394, 0.113, 25.481], [-1.298, 1.917, 26.003], [-4.428, 5.567, 26.016], [-6.026, 1.039, 26.008]]}, "structure_relaxed_in_r2scan": {"lattice_angstrom": [[-1.573, 8.172, 0.0], [-6.291, -5.448, 0.0], [-0.829, -4.368, 41.793]], "species": ["Ti", "Ti", "Ti", "Zn", "Zn", "Zn", "Zn", "Zn", "Zn", "Zn", "Zn", "Zn", "Zn", "Ti", "Ti", "N", "N", "N", "N", "N", "N", "N", "Ti", "Ga", "Ga", "Ga", "Ga", "Ga", "Ga", "N", "N", "N", "N", "N", "N", "N", "Al", "Al", "Al", "Al", "Al", "Al", "Al", "N", "N", "N", "N", "N", "N", "N", "Ga", "Ga", "Ga", "Ga", "Ga", "Ga", "Ga", "N", "N", "N", "N", "N", "N", "N", "Al", "Al", "Al", "Al", "Al", "Al", "Al", "N", "N", "N", "N", "N", "N", "N", "Ga", "Ga", "Ga", "Ga", "Ga", "Ga", "Ga", "N", "N", "N", "N", "N", "N", "N", "Al", "Al", "Al", "Al", "Al", "Al", "Al", "N", "N", "N", "N", "N", "N", "N", "Ga", "Ga", "Ga", "Ga", "Ga", "Ga", "Ga", "Al", "N", "N", "N", "N", "N", "N", "N", "Al", "Al", "Al", "Al", "Al", "Al", "N", "N", "N", "N", "Ga", "N", "N", "Ga", "Ga", "Ga", "Ga", "N", "Ga", "Ga", "N", "Ti", "N", "N", "N", "N", "N", "N", "Zn", "Ti", "Ti", "Ti", "Ti", "Ti", "Zn", "Zn", "Zn", "Zn", "Zn", "Zn", "Zn", "Zn", "Zn", "Zn", "Ti", "Ti", "Ti", "Zn", "Zn", "Zn", "Ti", "Ti", "Ti", "Zn", "Zn", "Zn", "Zn", "Zn", "Zn", "Zn", "Zn", "Zn", "Ti", "Ti", "Ti", "Zn", "Zn", "Zn", "Ti", "Ti", "Ti", "Zn", "Zn", "Zn", "Zn", "Zn", "Zn", "Zn", "Zn", "Zn", "Ti", "Ti", "Ti", "Zn", "Zn", "Zn"], "cartesian_positions_angstrom": [[-4.635, 2.682, -15.063], [-1.492, -0.945, -15.02], [-6.211, -1.856, -14.966], [-3.83, 4.957, -13.659], [-7.01, 2.24, -13.644], [-5.415, 0.398, -13.632], [-4.651, -3.652, -13.582], [-3.051, 0.841, -13.554], [-2.254, 3.144, -13.543], [-1.502, 5.4, -13.628], [-0.69, 1.317, -13.634], [-3.848, -1.387, -13.586], [-4.652, 2.684, -12.486], [-1.447, -1.003, -12.029], [-6.198, -1.779, -11.802], [-1.472, 2.802, -10.568], [-6.26, -0.126, -10.559], [-4.829, -2.683, -10.552], [-1.683, 8.061, -10.512], [-3.175, 5.597, -10.504], [-4.718, 2.72, -10.482], [-3.026, -0.015, -10.41], [-3.06, 1.833, -10.056], [-4.755, 4.611, -10.009], [-6.331, 1.746, -10.009], [-1.653, 4.615, -9.852], [-6.292, -3.756, -9.852], [-4.636, -0.874, -9.8], [-1.565, -0.91, -9.527], [-3.128, 1.825, -7.983], [-4.728, 4.559, -7.956], [-6.3, 1.8, -7.956], [-1.589, 4.551, -7.886], [-6.287, -3.652, -7.886], [-4.708, -0.899, -7.859], [-1.571, -0.907, -7.676], [-4.726, 2.731, -7.414], [-1.567, 2.725, -7.344], [-4.712, -2.729, -7.332], [-6.299, 0.01, -7.331], [-7.818, 2.721, -7.268], [-3.171, 5.412, -7.269], [-3.163, 0.04, -7.273], [-4.718, -2.723, -5.431], [-6.295, 0.001, -5.43], [-3.154, 0.019, -5.394], [-4.717, 2.724, -5.479], [0.018, 0.001, -5.389], [-1.572, 2.722, -5.441], [-3.155, 5.432, -5.39], [-6.29, -3.626, -4.759], [-1.57, 4.536, -4.759], [-4.724, -0.908, -4.76], [-6.272, 1.813, -4.761], [-1.573, -0.908, -4.762], [-3.151, 1.836, -4.762], [-4.731, 4.526, -4.761], [-6.291, -3.632, -2.798], [-1.573, 4.54, -2.798], [-4.718, -0.908, -2.798], [-6.291, 1.816, -2.798], [-1.573, -0.908, -2.798], [-3.145, 1.816, -2.798], [-4.718, 4.54, -2.798], [-4.718, -2.724, -2.226], [-6.291, 0.0, -2.226], [-3.145, 0.0, -2.226], [-4.718, 2.724, -2.226], [0.0, 0.0, -2.226], [-1.573, 2.724, -2.226], [-3.145, 5.448, -2.226], [-4.718, -2.724, -0.334], [-6.291, 0.0, -0.334], [-3.145, 0.0, -0.334], [-4.718, 2.724, -0.334], [0.0, 0.0, -0.334], [-1.573, 2.724, -0.334], [-3.145, 5.448, -0.334], [-6.291, -3.632, 0.334], [-1.573, 4.54, 0.334], [-4.718, -0.908, 0.334], [-6.291, 1.816, 0.334], [-1.573, -0.908, 0.334], [-3.145, 1.816, 0.334], [-4.718, 4.54, 0.334], [-6.291, -3.632, 2.3], [-1.573, 4.54, 2.3], [-4.718, -0.908, 2.3], [-6.291, 1.816, 2.3], [-1.573, -0.908, 2.3], [-3.145, 1.816, 2.3], [-4.718, 4.54, 2.3], [-4.718, -2.724, 2.872], [-6.291, 0.0, 2.872], [-3.145, 0.0, 2.872], [-4.718, 2.724, 2.872], [0.0, 0.0, 2.872], [-1.573, 2.724, 2.872], [-3.145, 5.448, 2.872], [-4.719, -2.728, 4.766], [-6.295, -0.004, 4.764], [-3.147, -0.003, 4.764], [-4.72, 2.72, 4.767], [-0.002, -0.004, 4.767], [-1.574, 2.722, 4.765], [-3.146, 5.444, 4.765], [-6.294, -3.635, 5.428], [-1.575, 4.537, 5.432], [-4.721, -0.91, 5.423], [-6.293, 1.81, 5.428], [-1.576, -0.914, 5.427], [-3.145, 1.812, 5.426], [-4.718, 4.537, 5.43], [-1.579, 2.718, 7.972], [-1.58, -0.917, 7.389], [-4.723, -0.912, 7.381], [-6.296, 1.805, 7.393], [-4.718, 4.535, 7.395], [-6.296, -3.636, 7.392], [-3.146, 1.809, 7.388], [-1.576, 4.533, 7.398], [-1.582, 8.163, 7.955], [-4.721, -2.723, 7.954], [-4.719, 2.714, 7.956], [-3.154, -0.008, 7.961], [-6.291, -0.015, 7.972], [-3.144, 5.444, 7.977], [-1.588, 8.161, 9.845], [-4.72, -2.716, 9.842], [-3.162, -0.009, 9.85], [-4.717, 2.708, 9.849], [-1.575, 4.535, 10.555], [-3.14, 5.447, 9.882], [-6.287, -0.024, 9.872], [-6.278, -3.64, 10.487], [-3.152, 1.788, 10.527], [-4.728, 4.533, 10.488], [-6.303, 1.805, 10.478], [-1.582, 2.716, 9.875], [-1.6, -0.9, 10.541], [-4.705, -0.917, 10.563], [-4.799, 4.499, 12.415], [-1.52, 2.65, 13.183], [-6.311, 1.805, 12.429], [-3.153, 1.788, 12.493], [-6.229, -3.655, 12.441], [-1.662, -0.794, 12.47], [-4.656, -0.932, 12.538], [-1.487, 4.505, 12.523], [-3.268, 5.525, 13.224], [-4.712, 2.707, 13.154], [-6.214, 0.024, 13.246], [-4.672, -2.73, 13.278], [-0.095, -0.044, 13.2], [-3.132, 0.064, 13.636], [-1.819, 4.678, 15.01], [-6.458, -2.615, 15.581], [-4.888, 1.812, 15.611], [-3.365, 6.542, 15.773], [-2.652, 2.428, 15.761], [-7.305, 1.558, 15.64], [-4.3, 4.196, 15.562], [-1.102, 0.609, 15.558], [-5.784, -0.367, 15.953], [-4.141, -2.0, 15.777], [-6.521, 3.784, 17.078], [-1.827, 4.687, 17.586], [-3.354, 0.147, 17.325], [-1.244, 1.952, 17.761], [-4.43, 5.54, 17.805], [-6.016, 1.13, 17.825], [-2.32, 7.434, 18.306], [-3.92, 2.842, 18.316], [-5.454, -1.696, 18.343], [-6.263, 2.446, 19.899], [-1.546, 3.335, 19.912], [-3.119, -1.192, 19.869], [-5.503, 4.658, 19.878], [-7.063, 0.122, 19.92], [-2.345, 1.026, 19.857], [-6.227, -3.963, 19.851], [-3.093, 5.119, 19.931], [-4.652, 0.587, 19.876], [-2.332, 7.41, 21.4], [-3.903, 2.86, 21.419], [-5.479, -1.682, 21.408], [-1.278, 1.951, 21.939], [-4.431, 5.592, 21.953], [-5.994, 1.035, 21.953], [-6.519, 3.765, 22.489], [-1.817, 4.683, 22.53], [-3.377, 0.135, 22.498], [-7.34, 1.511, 24.022], [-2.623, 2.417, 24.018], [-4.195, -2.129, 24.03], [-3.354, 6.513, 24.033], [-4.927, 1.969, 24.026], [-6.5, -2.567, 24.023], [-1.014, 0.558, 24.008], [-4.163, 4.19, 24.035], [-5.73, -0.352, 24.036], [-6.53, 3.76, 25.537], [-1.804, 4.684, 25.556], [-3.367, 0.127, 25.532], [-1.282, 1.939, 26.075], [-4.431, 5.582, 26.102], [-6.004, 1.057, 26.089]]}}], "notes_on_the_results": {"notes": ["in cell 1 the two interfaces together hold much more N than the semiconductor's formula gives, as the search could add and remove atoms; a real contact with less N to draw on could have another barrier", "a negative interface energy may mean that the two crystals gain by reacting, or may come from where a free chemical potential was put in its range. The barrier is that of the arrangements found, and another search could give a different one", "the search could add or remove atoms at the chemical potentials given, as if from a reservoir, and the interface energy includes what that gained; had the two crystals been their only source, with pure elements left over or the alloy's proportions shifted, the same cells would give 0.25 J/m², or less if those elements reacted in turn"]}, "run_times": ["structure search with the learned potential PET-MAD (207 atoms): 929 s on 16 vCPUs (AMD EPYC).", "r²SCAN relaxation in our DFT code (207 atoms): 445 s on 16 vCPUs (Intel Xeon).", "r²SCAN single point in our DFT code (207 atoms): 4,882 s on 16 vCPUs (Intel Xeon)."]}